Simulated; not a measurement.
{"formula": "Cs2Rb3IO6", "space_group": "C2/m", "property": "spin–orbit splittings at the band edges", "method": {"name": "r²SCAN with spin–orbit coupling", "program": "dft", "known_error": "In our tests on 11 semiconductors with no atom heavier than tellurium, r²SCAN's split-off energies were typically 5% under the measured ones (in Carrier and Wei, arXiv:cond-mat/0403409), while its gaps are usually too narrow, and its spin splittings have had only one test against measurement (Sakano et al., arXiv:1205.3005)."}, "notes": ["The bands, and so the gap, were made self-consistent with spin–orbit coupling, with no atom moved.", "The crystal has an inversion, which with time reversal keeps every level twofold, so no band's spins are split.", "Coordinates of k are in the reciprocal axes of the conventional cell.", "The remaining notes are on the crystal's structure and ground state.", "The gap in r²SCAN is typically 20 to 30% too narrow, by our tests."], "structure": {"cell": {"a": 6.804, "b": 11.67, "c": 6.737, "beta": 111.98}, "sites": [["Cs", "4g", 0, 0.3249, 0], ["Rb", "2a", 0, 0, 0], ["Rb", "4h", 0, 0.1655, 0.5], ["I", "2d", 0, 0.5, 0.5], ["O", "4i", 0.3362, 0, 0.6772], ["O", "8j", 0.1805, 0.3841, 0.6775]], "relaxed_in": "r²SCAN", "starting_structure": "a calculated one from the Open Quantum Materials Database"}, "values": {"r²SCAN_gap_without_the_coupling_eV": 2.38, "r²SCAN_gap_with_the_coupling_eV": 2.38, "valence_top_at": "near k = (0.1, 0.02, 0.38)", "conduction_bottom_at": "Γ", "valence_spin_splitting_meV": 0, "valence_spin_splitting_coefficient_α_eV_Å": 0, "conduction_spin_splitting_meV": 0, "conduction_spin_splitting_coefficient_α_eV_Å": 0}, "ground_state": {"method": "r²SCAN", "program": "dft", "energy_above_hull_meV_per_atom": 0, "magnetic_order": "none"}, "notes_on_the_results": {"notes": ["Without the coupling, the valence edge at the zone-boundary point k = (0, 0, 0.5) has three levels within 186 meV. With it, the second pair of levels there lies 103 meV lower than the first, and the third 186 meV lower. The closest fit to one threefold level has a split-off energy of 18 meV. That doesn't count as a value, since unrelated levels can fit so small an energy by chance.", "Without the coupling, the conduction edge isn't a threefold level that lies clear of the other bands, so it gets no split-off energy."]}, "run_times": {"this_property": ["r²SCAN+SOC single point with band energies (12 atoms, 36 k-points, with a search for the band edges over many further k-points): 8 s on 16 vCPUs (AMD EPYC)."]}}